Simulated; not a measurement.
{"formula": "ScAgZn", "space_group": "P6_3/mmc", "property": "Bader charges", "method": {"name": "r²SCAN, with Bader's analysis of the density", "program": "our DFT code", "known_error": "In our tests on over 100 crystals, our DFT code's and VASP's mean charges of an element differed by 0.01 e in the median, and by about 0.3 e at most, in perchlorates, where our DFT code's match a calculation with all the electrons."}, "notes": ["A Bader charge is not an oxidation state: in a salt it's usually smaller, and in an alloy it also counts how the atoms share the space.", "Our own script averages the atoms' charges, and gives any maximum of the density on a bond between two like atoms of a non-metal or metalloid to those atoms.", "Electrons between the atoms, as in an electride, count as an atom's unless the density has a maximum there."], "values": {"mean_charges_e": {"Sc": 1.53, "Ag": -1.11, "Zn": -0.42}, "mean_basin_volumes_Å3": {"Sc": 12.0, "Ag": 24.0, "Zn": 18.2}}, "structure": {"cell": {"a": 4.5, "c": 6.177}, "sites": [["Sc", "2a", 0, 0, 0], ["Ag", "2c", "1/3", "2/3", 0.25], ["Zn", "2d", "1/3", "2/3", 0.75]], "relaxed_in": "r²SCAN", "starting_structure": "a calculated one from the Alexandria database"}, "ground_state": {"method": "r²SCAN", "program": "our DFT code", "energy_above_hull_meV_per_atom": 63, "magnetic_order": "none"}, "run_times": {"this_property": ["Our DFT code, r²SCAN single point with Bader charges (6 atoms, 968 k-points): 13 s on 4 vCPUs (AMD EPYC)."]}}